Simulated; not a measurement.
{"formula": "La2AgZn", "space_group": "Pmm2", "property": "optical response and colour of a metal", "method": {"name": "r²SCAN", "program": "dft", "known_error": "In our tests on 21 metals, its reflectance near 633 nm missed the measured one by 4 percentage points in the median, but by 19 to 28 in copper, TiN and AuAl₂, and in an earlier test by 38 in VN."}, "notes": ["The spectrum is that of independent particles, without local fields or spin–orbit coupling. The free electrons' damping isn't calculated, but taken as 0.1 eV. The transitions between bands are smeared by 0.1 eV, and their lifetimes, which would smooth peaks and dips, are left out.", "A reflectance is a flat surface's at normal incidence, and the colour is that of its mirror reflection in daylight. They and ε are means over polarisations. The film is free-standing and has that mean ε, and the sunlight is AM1.5G. The sphere is far smaller than the wavelength, and a value for a range is a mean over photon energy.", "r²SCAN puts the filled d bands of Ag too high, so any transitions from them begin too low, in a true metal by some tenths of an eV. r²SCAN misplaces the f levels of La, so the transitions from or to them are unreliable.", "The lowest plasmon is taken as the first energy at which ε₁ rises through zero with an ε₂ under 2, or under 5 if that zero is sharp. The strongest peak of energy loss can lie far higher. Over 8 eV ε₁ often grazes zero, so the plasmon can be many eV wide, and another zero could have counted. Its energy hasn't been tested against measurement."], "values": {"unscreened_plasma_energy_of_free_electrons_eV": 3.57, "least_unscreened_plasma_energy_over_polarisations_eV": 3.41, "polarisation_of_plasmon_and_onset": "none, as they are those of the mean ε", "lowest_plasmon_eV": 11.3, "interband_onset_eV": null, "reflectance_percent": {"450 nm": 55, "550 nm": 61, "633 nm": 62, "650 nm": 62}, "permittivity_at_633_nm": {"ε1": -8.0, "ε2": 19}, "interband_ε2": {"0.5 eV": 92, "0.75 eV": 50, "1 eV": 36, "1.25 eV": 27, "1.5 eV": 25, "2 eV": 18, "3 eV": 8.2, "5 eV": 5.1}, "plasmonic_quality_−ε1/ε2_at_633_nm": 0.42, "colour_CIELAB": {"L*": 82, "a*": -2, "b*": 5, "C*": 5}, "sunlight_absorbed_by_an_opaque_piece_percent": 37, "daylight_through_a_10_nm_film_percent": 27, "width_of_hyperbolic_range_eV": 0.0, "absorption_of_a_small_sphere_in_water_um2_per_um3": {"400 to 700 nm": 22, "700 to 1350 nm": 5.3}, "mean_interband_ε2_from_800_to_2500_nm": 41}, "structure": {"cell": {"a": 3.762, "b": 5.089, "c": 5.52}, "sites": [["La", "1a", 0, 0, 0], ["La", "1b", 0, 0.5, 0.4185], ["Ag", "1c", 0.5, 0, 0.5371], ["Zn", "1d", 0.5, 0.5, 0.8932]], "relaxed_in": "r²SCAN", "starting_structure": "a calculated one from the Alexandria database"}, "ground_state": {"method": "r²SCAN", "program": "dft", "energy_above_hull_meV_per_atom": 7, "magnetic_order": "none"}, "notes_on_the_results": {"notes": ["The free electrons' plasma energy is 3.57 eV (3.7 along a, 3.6 along b and 3.4 along c). The mean ε₁ first rises through zero at 4.94 eV, but with an ε₂ of 5.0 that is too damped to count as a plasmon. With such a loss a zero counts only if its width is under a fifth of its energy, and this one's width is 2.27 eV. The lowest zero that is sharp, or has little loss, is the plasmon at 11.30 eV.", "Up to 8 eV, the mean ε₂ of the transitions between bands has a local peak of 6.6 at 5.4 eV. It is already over 1 at 0.3 eV, the lowest energy that is looked at, so no onset is given. A clear window, in which it stays under 1 just above the plasmon, is looked for only where the plasmon lies under 5 eV.", "At 633 nm, depending on the polarisation, it reflects 66% along a, 65% along b and 56% along c, a contrast of 10 points.", "Between 0.5 and 5 eV, a small sphere of it in water absorbs with its most prominent peak at 4.76 eV, where its cross-section for each volume is 78 μm² per μm³ and ε is −0.87 + 4.7i. The sphere's plasmon needs ε₁ near −3.5 and a small ε₂.", "From 4.92 eV to 5.30 eV, ε₁ is negative for one polarisation and positive for another. But to count as hyperbolic it has to be larger in size than ε₂ in both, and no such range is 0.05 eV wide. Within that stretch it comes nearest at 5.16 eV, where ε is −1.1 + 5.7i along a, 2.0 + 7.0i along b and 1.0 + 5.7i along c."]}, "run_times": {"this_property": ["r²SCAN single point with independent-particle optics (4 atoms, 588 k-points, 294-point k-mesh for the optics, 82 bands, k·p interpolation between the k-points): 36 s on 4 vCPUs (AMD EPYC)."]}}